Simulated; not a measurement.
{"formula": "Mg3Pd4Sn", "space_group": "I4/mmm", "property": "relaxed structure and formation energy", "method": {"name": "r²SCAN", "program": "dft", "known_error": "On alloys and other crystals with few anions or none in our tests, it missed measured formation enthalpies by 0.05 eV per atom and volumes by 1.5% on average. Its competing phases and elements may have used any of our builds. Put on one zero, their energies agreed within 0.13 meV per atom in nine of ten, but about one magnetic run in fifty ended in another state."}, "notes": ["A learned potential took the relaxation's first steps, and DFT finished it. No distortion of lower symmetry was looked for, except any that an order of spins or orbitals brings, so the crystal may be unstable against one.", "The values with spin–orbit coupling rest on a further run, with no atom moved. All the others leave it out.", "The hull is built from a list of measured and predicted phases of these elements, in the same method. Most of those were relaxed by a learned potential and then loosely by DFT, which in a few left the potential's cell as it was.", "In our tests the cohesive energies of 22 transition metals missed by 0.4 eV per atom on average, and a compound carries its elements' errors in proportion.", "The states at the Fermi level are averaged over about 0.1 eV.", "A label such as Mg1 counts that element's sites, in the structure's order.", "The formation energy is relative to hcp Mg, fcc Pd (ferromagnetic in r²SCAN, unlike the real metal; the moments lower that metal by about 10 meV per Pd atom) and grey Sn.", "Our list of phases has no other structure of this formula, so none was compared.", "r²SCAN puts grey tin, the reference for Sn, about 0.1 eV per atom too far below white tin, the metal (against the real difference in Mehl et al., arXiv:2010.07168). So a metal's formation energy can be about 0.1 eV too high for each Sn atom, as our fit to measured intermetallics also finds, with a wide scatter. That changes its energy above the hull only where elemental Sn is a competing phase."], "structure": {"cell": {"a": 4.507, "c": 12.802}, "sites": [["Mg", "2a", 0, 0, 0], ["Mg", "4e", 0, 0, 0.2489], ["Pd", "8g", 0, 0.5, 0.1251], ["Sn", "2b", 0, 0, 0.5]], "relaxed_in": "r²SCAN", "before_relaxation": {"source": "a calculated one from the Alexandria database", "space_group": "I4/mmm", "cell": {"a": 4.525, "c": 13.007}, "sites": [["Mg", "2a", 0, 0, 0], ["Mg", "4e", 0, 0, 0.2489], ["Pd", "8g", 0, 0.5, 0.1256], ["Sn", "2b", 0, 0, 0.5]]}}, "values": {"formation_energy_eV_per_atom": -0.695, "energy_above_hull_meV_per_atom": 5, "cohesive_energy_eV_per_atom": 3.79, "band_gap_eV": 0.0, "states_at_fermi_level_per_eV_per_atom": 0.36, "unenhanced_sommerfeld_coefficient_mJ_per_K2_per_mol_of_atoms": 0.84, "density_g_per_cm3": 7.88, "volume_Å3_per_atom": 16.25, "magnetic_order": "none", "formation_energy_with_spin_orbit_eV_per_atom": -0.69, "band_gap_with_spin_orbit_eV": 0.0, "states_at_fermi_level_with_spin_orbit_per_eV_per_atom": 0.36, "dimensions_of_bonding": 3, "is_polar": false, "nearest_neighbours_Å": {"Mg–Pd": 2.76, "Pd–Sn": 2.76}, "neighbours": {"Mg1": "8 Pd at 2.76 Å, 4 Sn at 3.19 Å and 2 Mg at 3.19 Å", "Mg2": "8 Pd (4 at 2.76 and 4 at 2.77 Å), 5 Mg at 3.19 Å and 1 Sn at 3.21 Å", "Pd": "6 Mg (4 at 2.76 and 2 at 2.77 Å), 2 Sn at 2.76 Å and 6 Pd (4 at 3.19 and 2 at 3.20 Å)", "Sn": "8 Pd at 2.76 Å and 6 Mg (4 at 3.19 and 2 at 3.21 Å)"}, "lowest_mixture_of_other_formulas": [{"formula": "Mg2Pd3Sn", "space_group": "P-3m1", "share_of_atoms": 0.75, "formation_energy_eV_per_atom": -0.695, "structure_is_from": "Alexandria"}, {"formula": "MgPd", "space_group": "Pm-3m", "share_of_atoms": 0.25, "formation_energy_eV_per_atom": -0.717, "structure_is_from": "the Materials Project"}], "energy_above_that_mixture_meV_per_atom": 5}, "notes_on_the_results": {"notes": ["The relaxed crystal is itself among the listed phases, one from Alexandria.", "No lower state came from starting with parallel spins."]}, "run_times": {"relaxation_and_ground_state": ["The learned potential PET-MAD, first guess at the structure, which DFT may not use (8 atoms): 16 s on 4 vCPUs (Intel Xeon).", "r²SCAN single point, 5 runs (8 atoms): from 6 s (243 k-points, light settings) to 16 s (800 k-points) on 4 vCPUs (AMD EPYC), summing to 53 s.", "r²SCAN relaxation (8 atoms, 256 k-points, 5 steps): 16 s on 4 vCPUs (AMD EPYC).", "r²SCAN single point with band energies (8 atoms, 400 k-points, bands at 172 k-points): 24 s on 4 vCPUs (AMD EPYC).", "r²SCAN single point with density of states (8 atoms, 147 k-points, 1,176-point k-mesh for the density of states): 16 s on 4 vCPUs (AMD EPYC).", "r²SCAN+SOC single point with density of states (8 atoms, 147 k-points, 1,176-point k-mesh for the density of states): 17 s on 16 vCPUs (AMD EPYC).", "Together these used 13 vCPU-minutes."]}}